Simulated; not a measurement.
{"formula": "Ba2TiGe2O8", "space_group": "P4bm", "property": "elastic stiffness", "method": {"name": "r²SCAN, from the stresses under strains of about 1% with the atoms relaxed, at 0 K", "program": "dft", "known_error": "In our tests of r²SCAN on semiconductors and insulators without moments, the bulk modulus was typically 6% from the measured one (167 crystals), and the shear modulus 4%, mostly too high (57)."}, "notes": ["The constants are the independent ones, in Voigt's notation, with x along a and y in the plane of a and b.", "The first three moduli are a polycrystal's, as Hill's means of Reuss's and Voigt's bounds, and they give the sound speeds and the Debye temperature. The hydrostatic bulk modulus is a single crystal's, in the limit of zero pressure. The minimum conductivity is Cahill's estimate of what vibrations alone would carry in the same solid fully disordered, at high temperature, and isn't the crystal's.", "An elastically stable crystal can still have unstable vibrations.", "The remaining notes are on the crystal's structure and ground state.", "A measured crystal that otherwise matches it is reported with a distortion to a lower symmetry, which the calculated one lacks.", "In a wide-gap oxide of Ti, V, Nb, Ta, Mo or W, the gap in r²SCAN is typically 0 to 15% below the measured edge of absorption, by our tests."], "caution": "Some of these results are doubtful; see the notes after them.", "values": {"bulk_modulus_GPa": 78.3, "shear_modulus_GPa": 14.3, "young_modulus_GPa": 40.4, "poisson_ratio": 0.41, "elastically_stable": true, "elastic_constants_GPa": {"C11": 157, "C12": 89.4, "C13": 43.4, "C33": 89.4, "C44": 0.9, "C66": 54.7}, "density_g_per_cm3": 4.8, "hydrostatic_bulk_modulus_GPa": 72.6, "bulk_modulus_bounds_GPa": [72.6, 84.1], "shear_modulus_bounds_GPa": [2.1, 26.5], "universal_anisotropy_index": 58, "bulk_over_shear_modulus": 5.48, "young_moduli_along_x_y_z_GPa": [102, 102, 74.1], "linear_compressibilities_along_x_y_z_per_TPa": [2.51, 2.51, 8.74], "longitudinal_sound_speed_km_per_s": 4.5, "transverse_sound_speed_km_per_s": 1.73, "mean_sound_speed_km_per_s": 1.96, "debye_temperature_K": 232, "minimum_lattice_thermal_conductivity_W_per_m_K": 0.7}, "measured": ["Measured: density 4.89 g/cm³ (fresnoite type, powder, X-ray)."], "structure": {"cell": {"a": 8.762, "c": 5.365}, "sites": [["Ba", "4c", 0.172, 0.672, 0], ["Ti", "2a", 0, 0, 0.4425], ["Ge", "4c", 0.3681, 0.8681, 0.4784], ["O", "2a", 0, 0, 0.7568], ["O", "2b", 0.5, 0, 0.3414], ["O", "4c", 0.3729, 0.8729, 0.7972], ["O", "8d", 0.0806, 0.1985, 0.3296]], "relaxed_in": "r²SCAN", "starting_structure": "a measured one from the Crystallography Open Database"}, "ground_state": {"method": "r²SCAN", "program": "dft", "energy_above_hull_meV_per_atom": 9, "magnetic_order": "none"}, "notes_on_the_results": {"notes": ["The crystal is so anisotropic that its polycrystal's shear modulus, and what follows from that, is only a rough guide. The stiffness against the strain ε₄ is so near zero that a small error could make the crystal unstable.", "With so soft a strain, the shear modulus, and all that follows from that, is rough.", "The remaining notes are on the crystal's structure and ground state.", "The crystal's relaxation began in space group Cmm2 with 26 atoms in the primitive cell, and ended within 0.03 Å of the higher symmetry of space group P4bm."]}, "run_times": {"this_property": ["r²SCAN relaxation in a fixed cell for the elastic constants, 7 runs (26 atoms, 48 k-points): from 16 s (1 step) to 72 s (8 steps) on 16 vCPUs (AMD EPYC), summing to 5.8 min."]}}